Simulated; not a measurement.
{"formula": "Li2TiOS2", "space_group": "P2_1/c", "property": "band gap", "method": {"name": "HSE06, without phonons or spin–orbit coupling, but for the values that name the coupling", "program": "dft", "known_error": "In our tests on 25 oxides of early transition metals to which it gave 2 to 4 eV, HSE06 missed the measured gap, mostly an edge of absorption, by 0.4 eV on average, and was usually too wide."}, "notes": ["HSE06's band edges were sought on its k-mesh, at points where the ground state's bands lie at or near their edges, and where its own levels pointed to a narrower gap. So a place that symmetry doesn't fix is usually taken from those bands, and is only rough.", "Coordinates of k are in the reciprocal axes of the conventional cell."], "structure": {"cell": {"a": 6.434, "b": 12.456, "c": 5.539, "beta": 113.94}, "sites": [["Li", "4e", 0.0891, 0.1391, 0.0499], ["Li", "4e", 0.2911, 0.5563, 0.1759], ["Ti", "4e", 0.484, 0.1811, 0.6379], ["O", "4e", 0.4639, 0.6947, 0.1659], ["S", "4e", 0.1204, 0.1439, 0.5459], ["S", "4e", 0.2927, 0.5483, 0.6341]], "relaxed_in": "r²SCAN", "starting_structure": "a calculated one from the Materials Project"}, "values": {"band_gap_eV": 3.33, "gap_type": "indirect", "valence_top_at": "near k = (0.38, 0, −0.55)", "conduction_bottom_at": "zone-boundary point k = (0.5, 0.5, 0)", "least_direct_gap_eV": 3.44, "least_direct_gap_at": "zone-boundary point k = (0.5, 0, 0)", "band_gap_with_spin_orbit_eV": 3.32}, "ground_state": {"method": "r²SCAN", "program": "dft", "energy_above_hull_meV_per_atom": 61, "band_gap_eV": 2.57, "magnetic_order": "none"}, "notes_on_the_results": {"notes": ["The gap with spin–orbit coupling is HSE06's, less the 0.01 eV that the coupling takes from the gap in r²SCAN on this structure."]}, "run_times": {"this_property": ["HSE06 single point with band energies (24 atoms, 24 k-points, bands at 8 k-points): 37 s on 16 vCPUs (Intel Xeon).", "r²SCAN+SOC single point with band energies (24 atoms, 24 k-points, with a search for the band edges over many further k-points): 33 s on 16 vCPUs (Intel Xeon).", "Together these used 19 vCPU-minutes.", "Of these, the runs added for a study of the band edges with spin–orbit coupling (methods run: r²SCAN+SOC) used 8.8 vCPU-minutes.", "A calculation may also rest on runs that weren't added for it."]}}